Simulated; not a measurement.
{"formula": "TlSrInF6", "space_group": "Imma", "property": "spin–orbit splittings at the band edges", "method": {"name": "r²SCAN with spin–orbit coupling", "program": "dft", "known_error": "In our tests on 11 semiconductors with no atom heavier than tellurium, r²SCAN's split-off energies were typically 5% under the measured ones (in Carrier and Wei, arXiv:cond-mat/0403409), while its gaps are usually too narrow, and its spin splittings have had only one test against measurement (Sakano et al., arXiv:1205.3005)."}, "notes": ["The bands, and so the gap, were made self-consistent with spin–orbit coupling, with no atom moved.", "The crystal has an inversion, which with time reversal keeps every level twofold, so no band's spins are split.", "Coordinates of k are in the reciprocal axes of the conventional cell.", "The remaining notes are on the crystal's structure and ground state.", "Without spin–orbit coupling, the gap in r²SCAN of a halide of Tl or Pb is typically about 10% too narrow."], "structure": {"cell": {"a": 7.853, "b": 7.752, "c": 10.626}, "sites": [["Tl", "4e", 0, 0.25, 0.6404], ["Sr", "4c", 0.25, 0.25, 0.25], ["In", "4a", 0, 0, 0], ["F", "4e", 0, 0.25, 0.0827], ["F", "4e", 0, 0.25, 0.376], ["F", "16j", 0.1852, 0.0342, 0.867]], "relaxed_in": "r²SCAN", "starting_structure": "a calculated one from the Alexandria database"}, "values": {"r²SCAN_gap_without_the_coupling_eV": 5.06, "r²SCAN_gap_with_the_coupling_eV": 4.98, "valence_top_at": "near k = (0.4, 0, 0.02)", "conduction_bottom_at": "zone-boundary point k = (0.5, 0, 0.5)", "valence_spin_splitting_meV": 0, "valence_spin_splitting_coefficient_α_eV_Å": 0, "conduction_spin_splitting_meV": 0, "conduction_spin_splitting_coefficient_α_eV_Å": 0}, "ground_state": {"method": "r²SCAN", "program": "dft", "energy_above_hull_meV_per_atom": 83, "magnetic_order": "none"}, "notes_on_the_results": {"notes": ["Without the coupling, neither edge is a threefold level that lies clear of the other bands, so no split-off energy is given."]}, "run_times": {"this_property": ["r²SCAN+SOC single point with band energies (18 atoms, 3×3×3 k-mesh, with a search for the band edges over many further k-points): 13 s on 16 vCPUs (Intel Xeon)."]}}